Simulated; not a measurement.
{"formula": "Ba3Y2O6", "space_group": "I4/mmm", "property": "infrared spectrum", "method": {"name": "r²SCAN, from the harmonic vibrations at Γ and the Born charges", "program": "dft", "known_error": "In our tests of r²SCAN on 200 measured infrared and Raman lines of 41 crystals, half of the frequencies were within 1.6% and nine in ten within 7%, soft ones worst, but no intensity was compared with a measurement."}, "notes": ["By symmetry, the optical modes are 4A1g + B1g + 5Eg, seen in Raman spectra alone; 4A2u + 5Eu, seen in infrared spectra alone; and B2u, seen in neither.", "Only a few kinds of bond are examined in naming a mode's motion, so it may also stretch others.", "The lines are at their harmonic, transverse frequencies. Stability away from Γ wasn't calculated. Intensities are areas, averaged over directions and for a mole of the formula as it's written. A relative one has the largest as 100, and is null where symmetry forbids the line. Brackets give the direction of the field that is absorbed. Only the main shares of the kinetic energy are given.", "The remaining notes are on the crystal's structure and ground state.", "The gap in r²SCAN is typically 20 to 30% too narrow, by our tests."], "caution": "Some of these results are doubtful; see the notes after them.", "structure": {"cell": {"a": 4.374, "c": 21.475}, "sites": [["Ba", "2a", 0, 0, 0], ["Ba", "4e", 0, 0, 0.1828], ["Y", "4e", 0, 0, 0.3987], ["O", "4e", 0, 0, 0.3001], ["O", "8g", 0, 0.5, 0.0826]], "relaxed_in": "r²SCAN", "starting_structure": "a calculated one from the Materials Project"}, "values": {"infrared_active_lines": 9, "strongest_line_cm-1": 238, "its_intensity_km_per_mol": 2386, "total_intensity_km_per_mol": 8463, "highest_polar_longitudinal_frequency_cm-1": 647, "lines": [{"frequency_cm-1": 41, "symmetry": "Eg", "relative_intensity": null, "raman_active": true, "kinetic_energy": "Ba 87%"}, {"frequency_cm-1": 44, "symmetry": "Eu (⊥ c)", "relative_intensity": 29, "raman_active": false, "kinetic_energy": "Ba 55%, O 40%"}, {"frequency_cm-1": 90, "symmetry": "Eg", "relative_intensity": null, "raman_active": true, "kinetic_energy": "Y 51%, O 49%"}, {"frequency_cm-1": 99, "symmetry": "Eu (⊥ c)", "relative_intensity": 13, "raman_active": false, "kinetic_energy": "Ba 63%, O 35%"}, {"frequency_cm-1": 107, "symmetry": "A2u (∥ c)", "relative_intensity": 22, "raman_active": false, "kinetic_energy": "Ba 54%, O 31%, Y 16%"}, {"frequency_cm-1": 134, "symmetry": "A1g", "relative_intensity": null, "raman_active": true, "kinetic_energy": "Ba 85%"}, {"frequency_cm-1": 140, "symmetry": "A2u (∥ c)", "relative_intensity": 8, "raman_active": false, "kinetic_energy": "Ba 80%"}, {"frequency_cm-1": 142, "symmetry": "B2u", "relative_intensity": null, "raman_active": false, "kinetic_energy": "O 100%"}, {"frequency_cm-1": 148, "symmetry": "A1g", "relative_intensity": null, "raman_active": true, "kinetic_energy": "Y 67%, O 18%"}, {"frequency_cm-1": 154, "symmetry": "Eu (⊥ c)", "relative_intensity": 2, "raman_active": false, "kinetic_energy": "O 46%, Y 33%, Ba 21%"}, {"frequency_cm-1": 176, "symmetry": "Eg", "relative_intensity": null, "raman_active": true, "kinetic_energy": "O 70%, Y 17%"}, {"frequency_cm-1": 214, "symmetry": "B1g", "relative_intensity": null, "raman_active": true, "kinetic_energy": "O 100%"}, {"frequency_cm-1": 238, "symmetry": "Eu (⊥ c)", "relative_intensity": 100, "raman_active": false, "kinetic_energy": "O 72%, Y 27%"}, {"frequency_cm-1": 250, "symmetry": "Eg", "relative_intensity": null, "raman_active": true, "kinetic_energy": "O 79%, Y 21%"}, {"frequency_cm-1": 300, "symmetry": "A2u (∥ c)", "relative_intensity": 42, "raman_active": false, "kinetic_energy": "O 55%, Y 41%"}, {"frequency_cm-1": 371, "symmetry": "A1g", "relative_intensity": null, "raman_active": true, "kinetic_energy": "O 92%"}, {"frequency_cm-1": 464, "symmetry": "Eg", "relative_intensity": null, "raman_active": true, "kinetic_energy": "O 92%", "motion": "stretches Y–O"}, {"frequency_cm-1": 466, "symmetry": "Eu (⊥ c)", "relative_intensity": 94, "raman_active": false, "kinetic_energy": "O 93%", "motion": "stretches Y–O"}, {"frequency_cm-1": 571, "symmetry": "A1g", "relative_intensity": null, "raman_active": true, "kinetic_energy": "O 88%", "motion": "stretches Y–O"}, {"frequency_cm-1": 572, "symmetry": "A2u (∥ c)", "relative_intensity": 45, "raman_active": false, "kinetic_energy": "O 94%", "motion": "stretches Y–O"}]}, "ground_state": {"method": "r²SCAN", "program": "dft", "energy_above_hull_meV_per_atom": 48, "magnetic_order": "none"}, "notes_on_the_results": {"notes": ["The second strongest line, at 466 cm⁻¹, is 94% as strong as the strongest, so a small error could make them change places.", "The Born charges, as means over directions and each element's atoms, are 2.62 for Ba, 3.51 for Y and −2.48 for O. A line's dipole needn't follow from the mean Born charges, since their principal values run from 2.32 to 3.32 for Ba, from 2.71 to 3.91 for Y and from −3.41 to −1.85 for O.", "The remaining notes are on the crystal's structure and ground state.", "Learned potentials relaxed some other structures of this formula and put them higher, and DFT didn't calculate them, so one may still be lower."]}, "run_times": {"this_property": ["r²SCAN DFPT Γ-point phonons, permittivity and Born charges with their ground state (11 atoms, 72 k-points, further k-points of its own for the field's response): 20 s on 16 vCPUs (AMD EPYC)."]}}